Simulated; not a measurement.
{"formula": "ZrRuAl", "space_group": "Cmcm", "property": "orbital make-up of the electronic states", "method": {"name": "r²SCAN, with Löwdin's projections of the states", "program": "our DFT code", "known_error": "In our tests on 61 crystals, our DFT code and VASP agreed within 0.05 eV on a centre and 1 point on a share nine times in ten, but another choice of orbitals often changes a share by 10 to 60% of itself, and typically moves a centre by 0.1 eV, or by 0.3 for an early metal's d and 0.7 for a metal's p."}, "notes": ["Our DFT code projects the states on free atoms' orbitals, made orthogonal by Löwdin's method, and our own script averages over energy, so counts and shares are approximate.", "A shell's centre is the mean energy of the middle 80% of its filled states, over all its element's atoms, and its marks are the means around their 10% and 90% points. Its count includes its share of the bonds, so a formally empty shell has one too.", "Energies are from the Fermi level, and states are counted down to −12 eV, or −17 for Zr 4d and Al 3p. A shell may have gaps between its marks, so its centre is a mean and needn't be a level. Weight in a distant band can pull a mark far out, and the centre too.", "Densities of states are of both spins, and are converged to about 5%, except beside narrow peaks and in dips. Those at the Fermi level are averaged over about 0.1 eV, so beside a steep edge they take in its tail.", "The rest of the states lies in shells that aren't named, such as most elements' outer s, or in no orbital, as between the atoms. Most metals' empty p shells aren't projected on, so their neighbours' counts and shares take in part of that weight."], "values": {"filled_shells": {"Zr 4d": {"electrons_per_atom": 2.9, "centre_eV": -2.16, "lower_mark_eV": -4.6, "upper_mark_eV": -0.4}, "Ru 4d": {"electrons_per_atom": 7.5, "centre_eV": -2.45, "lower_mark_eV": -4.1, "upper_mark_eV": -1.0}, "Al 3p": {"electrons_per_atom": 2.2, "centre_eV": -3.34, "lower_mark_eV": -6.2, "upper_mark_eV": -0.6}}, "states_at_the_fermi_level_per_eV_per_atom": 0.54, "mean_states_per_eV_per_atom_in_ranges_from_the_fermi_level": {"−1.5 to 0 eV": 0.72, "−0.3 to 0 eV": 0.54, "0 to 0.3 eV": 0.52, "0 to 1.5 eV": 0.58}, "shares_at_the_fermi_level_percent": {"Zr 4d": 34, "Ru 4d": 28, "Al 3p": 26, "the rest": 12}, "states_at_the_fermi_level_per_eV_per_atom_of_its_element": {"Zr 4d": 0.56, "Ru 4d": 0.45, "Al 3p": 0.42}}, "structure": {"cell": {"a": 4.1, "b": 9.342, "c": 5.371}, "sites": [["Zr", "4c", 0, 0.2858, 0.25], ["Ru", "4c", 0, 0.5904, 0.25], ["Al", "4a", 0, 0, 0]], "relaxed_in": "r²SCAN", "starting_structure": "a calculated one from the Alexandria database"}, "ground_state": {"method": "r²SCAN", "program": "our DFT code", "energy_above_hull_meV_per_atom": 65, "magnetic_order": "none"}, "notes_on_the_results": {"notes": ["Within 1.5 eV of the Fermi level the density of states, per eV and atom and averaged over about 0.1 eV, is highest (0.97) at the lower end of that range. Within 1.5 eV of the Fermi level it is lowest (0.49) at +0.50 eV."]}, "run_times": {"this_property": ["Our DFT code, r²SCAN single point with density of states (6 atoms, 700 k-points, 3,888-point k-mesh for the density of states): 14 s on 16 vCPUs (AMD EPYC)."]}}